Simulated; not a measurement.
{"formula": "MoS2", "space_group": "P6_3/mmc", "property": "pair of antisites", "of": {"defect": "Mo and S on each other's sites", "ends_as": "another defect, in which an exchanged atom lies far from the site that it was given", "charge": 0}, "method": {"name": "r²SCAN+rVV10 supercell, relaxed in a fixed cell", "program": "dft", "known_error": "It wasn't checked against measurement; in seven tests a larger cell changed it by up to 0.34 eV, and may change it by more where the two atoms aren't neighbours or leave their sites."}, "notes": ["Two nearby atoms of unlike elements, from among Mo and S, were exchanged in a supercell of 72 atoms that repeats every 11.0 Å, and all atoms were relaxed in the fixed cell.", "Only the neutral defect was calculated, though in a crystal with a gap a charged one may cost less."], "caution": "The crystal's structure or ground state is in some doubt; see the notes after the results.", "values": {"energy_to_exchange_two_nearby_atoms_eV": 8.53}, "structure": {"cell": {"a": 3.173, "c": 12.435}, "sites": [["Mo", "2c", "1/3", "2/3", 0.25], ["S", "4f", "1/3", "2/3", 0.6249]], "relaxed_in": "r²SCAN+rVV10", "starting_structure": "a measured one from the Crystallography Open Database"}, "ground_state": {"method": "r²SCAN+rVV10", "program": "dft", "energy_above_hull_meV_per_atom": 0, "magnetic_order": "none"}, "notes_on_the_results": {"notes": ["The pair is Mo–S (2.40 Å), whose exchange takes 8.53 eV.", "The exchanged Mo ends 1.3 Å from the site that it was given, so the energy is that of what the swap turns into, and not of a plain pair of antisites. The distances that shorten by 0.4 Å or more, to under 3.6 Å, are 2 Mo–S from 3.17 to 2.37 Å, 2 Mo–S from 3.17 to 2.59 Å, 1 Mo–S from 3.61 to 2.65 Å and 2 S–S from 3.98 to 3.58 Å. Besides, 1 S and 1 Mo move by 0.7 to 1.3 Å.", "The exchanged atoms' moments: Mo +1.4 μB, against +0.0 on its own site. Each is counted in a sphere whose size follows the atom's shortest bond, so part of a change can come from that. It has a moment of 2.00 μB. The crystal's gap in r²SCAN+rVV10 is 1.01 eV, and the swap leaves 2.0 empty states in it, about 0.7 eV above the valence band. Further empty levels lie down to about 0.2 eV under the conduction band, and its filled levels lie up to about 0.2 eV above the valence band.", "A learned potential (PET-OMat) gave DFT its first guess. It also pushed the atoms around this pair to look for other minima, and the lowest that it reached in that way led DFT to a higher form. Also relaxed: the same pair from a pushed guess, 0.21 eV higher. The relaxation kept any symmetry that the pair has, which may be all that stops its atoms from going back.", "The remaining notes are on the crystal's structure and ground state.", "At its size, the gap in r²SCAN+rVV10 is typically 20 to 40% too narrow, by our tests, and can be under half the real one."]}, "run_times": {"this_property": ["The learned potential PET-OMat, relaxations of a supercell with an antisite pair (72 atoms, 1 defect position): 72 s on 16 vCPUs (Intel Xeon).", "r²SCAN+rVV10 relaxation in a fixed cell, 4 runs (72 atoms, 2×2×2 k-mesh): from 6.0 min (6 steps) to 21 min (11 steps) on 16 vCPUs, summing to 47 min.", "r²SCAN+rVV10 single point, 3 runs (72 atoms, spin-polarised): from 76 s (2×2×2 k-mesh) to 4.1 min (3×3×3 k-mesh) on 16 vCPUs (AMD EPYC), summing to 7.8 min.", "r²SCAN+rVV10 single point, 2 runs (6 atoms): 3 s (96 k-points) and 4 s (324 k-points) on 4 vCPUs (AMD EPYC).", "Together these used 15 vCPU-hours.", "Its runs, timed or not, include those on the perfect crystal."]}}